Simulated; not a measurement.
{"formula": "K8PaO6", "space_group": "R-3", "property": "relaxed structure and formation energy", "method": {"name": "r²SCAN+rVV10", "program": "dft", "known_error": "On compounds of Pa to Cm in our tests, with or without rVV10, it missed over 50 measured formation enthalpies by 0.07 to 0.08 eV per atom and 147 volumes by 2.2% on average. Its competing phases and elements may have used any of our builds. Put on one zero, their energies agreed within 0.13 meV per atom in nine of ten, but about one magnetic run in fifty ended in another state."}, "notes": ["A learned potential took the relaxation's first steps, and DFT finished it. No distortion of lower symmetry was looked for, except any that an order of spins or orbitals brings, so the crystal may be unstable against one.", "The values with spin–orbit coupling rest on a further run, with no atom moved. All the others leave it out. With Pa to Cm we haven't tested the coupling's effect on the formation energy against measurement, and it can differ much between functionals and between programs.", "The hull is built from a list of measured and predicted phases of these elements, in the same method. Most of those were relaxed by a learned potential and then loosely by DFT, which in a few left the potential's cell as it was.", "In our tests the cohesive energies of Th to Cm missed by up to 1 eV per atom.", "The states at the Fermi level are averaged over about 0.1 eV.", "A label such as K1 counts that element's sites, in the structure's order.", "The formation energy is relative to bcc K, tetragonal Pa and O₂ molecules.", "Our list of phases has no other structure of this formula, so none was compared.", "Few compounds of Pa have been made, so a missing competing phase is likelier than usual.", "Protactinium has no stable isotope, so this crystal is radioactive."], "caution": "Some of these results are doubtful; see the notes after them.", "structure": {"cell": {"a": 6.586, "c": 31.526}, "sites": [["K", "6c", 0, 0, 0.3333], ["K", "18f", 0, 0.3624, 0.0839], ["Pa", "3a", 0, 0, 0], ["O", "18f", 0, 0.2727, 0.9582]], "relaxed_in": "r²SCAN+rVV10", "before_relaxation": {"source": "a calculated one from the Alexandria database", "space_group": "R-3", "cell": {"a": 6.711, "c": 30.302}, "sites": [["K", "6c", 0, 0, 0.3333], ["K", "18f", 0.0002, 0.3573, 0.0884], ["Pa", "3a", 0, 0, 0], ["O", "18f", 0.0002, 0.2696, 0.9562]]}}, "values": {"formation_energy_eV_per_atom": -1.941, "energy_above_hull_meV_per_atom": 0, "cohesive_energy_eV_per_atom": 4.03, "band_gap_eV": 0.0, "states_at_fermi_level_per_eV_per_atom": 0.11, "unenhanced_sommerfeld_coefficient_mJ_per_K2_per_mol_of_atoms": 0.26, "density_g_per_cm3": 2.69, "volume_Å3_per_atom": 26.32, "magnetic_order": "none", "formation_energy_with_spin_orbit_eV_per_atom": -1.948, "band_gap_with_spin_orbit_eV": 0.0, "states_at_fermi_level_with_spin_orbit_per_eV_per_atom": 0.11, "dimensions_of_bonding": 2, "is_polar": false, "nearest_neighbours_Å": {"Pa–O": 2.23, "K–O": 2.53}, "neighbours": {"K1": "6 O at 2.76 Å [KO₆ octahedron, angles 71 to 99°]", "K2": "3 O (2 at 2.53 and 1 at 2.75 Å) [KO₃, with angles of 76 and 105°]", "Pa": "6 O at 2.23 Å [PaO₆ octahedron]", "O": "1 Pa at 2.23 Å and 5 K (2 at 2.53, 1 at 2.75 and 2 at 2.76 Å)"}, "shortest_distances_of_other_pairs_Å": {"K–K": 3.38, "K–Pa": 3.56}, "lowest_mixture_of_other_formulas": [{"formula": "K5PaO5", "space_group": "C2/m", "share_of_atoms": 0.733, "formation_energy_eV_per_atom": -2.313, "structure_is_from": "Alexandria"}, {"formula": "K2O", "space_group": "Fm-3m", "share_of_atoms": 0.2, "formation_energy_eV_per_atom": -1.214, "structure_is_from": "the Materials Project"}, {"formula": "K", "share_of_atoms": 0.067}], "energy_above_that_mixture_meV_per_atom": -2}, "notes_on_the_results": {"notes": ["The strongest bonds, judged by their lengths, form layers, and the shortest contact between those is K–K at 5.63 Å.", "The relaxed crystal is itself among the listed phases, one from Alexandria.", "No moments survive from a start with parallel spins.", "r²SCAN puts the filled 5f levels of protactinium too high and the empty ones too low, which can close a gap. Such salts are usually insulators, so the real crystal may well have a gap."]}, "run_times": {"relaxation_and_ground_state": ["The learned potential PET-MAD, first guess at the structure, which DFT may not use (15 atoms): 17 s on 4 vCPUs (Intel Xeon).", "r²SCAN+rVV10 single point (15 atoms, 32 k-points, spin-polarised): 37 s on 4 vCPUs (Intel Xeon).", "r²SCAN+rVV10 single point, 2 runs (15 atoms, 108 k-points, light settings): 6 s and 7 s (spin-polarised) on 16 vCPUs (AMD EPYC).", "r²SCAN+rVV10 relaxation, 2 runs (15 atoms): 31 s (256 k-points, 2 steps) and 36 s (108 k-points, 6 steps) on 16 vCPUs (Intel Xeon).", "r²SCAN+rVV10 single point with band energies (15 atoms, 108 k-points, bands at 98 k-points): 13 s on 16 vCPUs (AMD EPYC).", "r²SCAN+rVV10 single point with density of states (15 atoms, 49 k-points, 392-point k-mesh for the density of states): 13 s on 16 vCPUs (AMD EPYC).", "r²SCAN+rVV10+SOC single point with density of states (15 atoms, 49 k-points, 392-point k-mesh for the density of states): 21 s on 16 vCPUs (AMD EPYC).", "Together these used 37 vCPU-minutes."]}}